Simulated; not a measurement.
{"step": "Al(CH3)F2* → Al(CH3)F* + F*", "face": "Mo(321)", "about": "Part of a network of reactions for the thermal atomic layer deposition of Mo on itself. The slab was cut from the crystal at rev-vdW-DF2's lattice (a = 3.149 Å), and is 8.2 Å thick, with its lowest 45% of atoms held. It has narrow (110) terraces, between close-packed steps. In rev-vdW-DF2's tests of this slab with Cl, CO and an adatom, a finer k-mesh than the energies' moved an energy of adsorption by up to 0.02 eV (0.9%), a wider cell (where the site was the same) by 0.010 eV (0.5%), and more held layers by 0.007 eV (0.4%), where the percentages are of those energies' mean size.", "method": "Plane-wave PAW DFT in our DFT code. rev-vdW-DF2 made the structures and vibrations, from starts that learned potentials proposed, and r²SCAN+rVV10, optB88-vdW and RPBE are single points on those structures. optB88-vdW is close kin to rev-vdW-DF2, so their agreement shows little, and RPBE has no dispersion, so it binds large fragments too weakly. A star marks what is adsorbed. Each fragment is alone in its cell on a clean face, where a film that grows is crowded and rough. Energies are electronic, with no zero-point energy unless they say so. The slab is Mo66, with its lowest 30 atoms held, in a cell of 1.11 nm² by 25 Å, with a dipole correction. Its k-mesh is 2×2 shifted for structures and 3×3 for energies, which are extrapolated from a Gaussian smearing of 0.2 eV. Each energy had a search for lower electronic states. rev-vdW-DF2's also tested for a magnet, and the other methods have spin only where it found one. Wavenumbers are with the slab held still, so by the reduced mass the stretch of a bond to one of its atoms is too low, by up to about half where that atom is much the lighter. Reactants and products are each at their lowest found, and apart, from runs that aren't among those timed here. Free molecules and solids were relaxed in rev-vdW-DF2 too, in cells and meshes of their own, and each method has one cutoff for them and the slab. Atoms count as bonded within 1.22 times the sum of their covalent radii plus 0.1 Å, and hollows of different stacking aren't told apart.", "search": "The learned potential PET-MAD began 18 scans and 40 guesses with the bonds half made, and refined the lowest, which it also tried at 24 other places. Another learned potential climbed from 32 copies of the lowest tops. DFT tried 4 of the lowest paths, and a lower one may exist. Moves between sites and conformers are taken to be faster than the step. One calculator jumped between all these structures, which is the likely cause of any warning on its trajectory's energy.", "known_errors": ["Against 15 barriers of small molecules on Ru, Rh, Ir and NiAl, derived from measurements (three are those of functionals that match molecular beams, one of them RPBE), the mean absolute error was 0.41 eV (46% of the mean size) in rev-vdW-DF2, 0.50 (55%) in r²SCAN+rVV10, 0.35 (39%) in optB88-vdW and 0.16 (18%) in RPBE. On average rev-vdW-DF2 put the 7 from the gas 0.56 eV (77%) too low, the 5 splittings on the surface 0.29 eV (31%) too low and the 3 recombinations 0.28 eV (22%) too high. In rev-vdW-DF2, 29 differences between them of over 0.2 eV (0.87 on average) were 58% off, and 86% had the right sign. So rev-vdW-DF2 missed our pass mark (0.2 eV and 25%, with differences under 50% off and 85% right in sign). RPBE met it. Trends between faces are barely tested. No measured case had a halogen, a precursor or a large ligand, or was on Mo or a silicide.", "In all 26 whole reactions that were checked against tabulated enthalpies (of metal halides, carbonyls and RuO₄), all four methods put the way from the gaseous precursor to the film too far uphill, by a mean 1.6 to 1.9 eV a molecule (47% to 57% of the mean size). Their spread doesn't show this error, and how it's shared among the steps is unknown.", "A random 162 steps were searched again on PET-MAD alone, about three times as hard and from another seed. In rev-vdW-DF2 its top was over 0.1 eV lower (about 14% of a typical barrier) in 24, and that much higher in 11. Only 10 of the lower ones were converged saddles that lead to the products, and those were at most 0.5 eV lower.", "As a test of the program alone, VASP made r²SCAN+rVV10 single points on the same structures for 1099 steps of smaller fragments without spin. Its barriers differed from our DFT code's by a mean 0.004 eV (0.6% of their mean size), and by at most 0.03."], "outcome": "The top is a saddle that was converged on DFT's forces, with a negative curvature along its mode. DFT relaxations from its two sides gave the structures before and after it. Those could stop at 0.05 eV/Å, so either may be a shelf and no true minimum.", "top_above_the_reactants_eV": {"rev-vdW-DF2": 0.28, "r²SCAN+rVV10": 0.34, "optB88-vdW": 0.32, "RPBE": 0.21, "range": "0.13 eV, 45% of their mean size (0.06 eV without RPBE)"}, "top_above_the_free_molecule_eV": {"rev-vdW-DF2": -2.11, "r²SCAN+rVV10": -2.5, "optB88-vdW": -2.09, "RPBE": -1.36, "range": "1.14 eV, 57% of their mean size (0.41 eV without RPBE)", "signs": "agree"}, "reaction_energy_eV": {"rev-vdW-DF2": -0.23, "r²SCAN+rVV10": -0.27, "optB88-vdW": -0.13, "RPBE": -0.29, "range": "0.16 eV, 70% of their mean size (0.14 eV without RPBE)", "signs": "agree"}, "rates": {"about": "By transition-state theory, at kT/h over the highest in free energy of the top and the two sides, with no tunnelling, diffusion or count of equivalent paths. Where two fragments meet, a constant is per site, and is to be multiplied by both coverages. The adsorbate's atoms vibrate harmonically on a rigid slab, with imaginary modes and those under 50 cm⁻¹ raised to that, which understates the entropy of what is loosely bound.", "°C": [200, 300, 400], "forward": {"rev-vdW-DF2_zero_point_change_to_the_top_eV": -0.02, "rev-vdW-DF2_prefactor_over_the_top_at_300_°C_per_s": "1.1e+13", "log10_rate_constant_per_s": {"rev-vdW-DF2": [10.2, 10.8, 11.1], "r²SCAN+rVV10": [9.7, 10.3, 10.7], "optB88-vdW": [9.9, 10.5, 10.9], "RPBE": [11.0, 11.4, 11.6], "range": [1.3, 1.1, 0.9], "range_without_RPBE": [0.5, 0.5, 0.4]}}, "backward": {"rev-vdW-DF2_zero_point_change_to_the_top_eV": 0.0, "rev-vdW-DF2_prefactor_over_the_top_at_300_°C_per_s": "6.1e+12", "log10_rate_constant_per_s": {"rev-vdW-DF2": [7.3, 8.3, 9.0], "r²SCAN+rVV10": [6.3, 7.4, 8.2], "optB88-vdW": [7.9, 8.8, 9.4], "RPBE": [7.4, 8.4, 9.0], "range": [1.6, 1.4, 1.2], "range_without_RPBE": [1.6, 1.4, 1.2]}}, "from_the_gas": {"about": "Of an ideal gas that is trapped at every collision, and then either leaves or takes this step, on 15 sites a nm².", "collisions_per_site_and_s_at_10_Pa": [9000.0, 8200.0, 7600.0], "log10_chance_per_collision": {"rev-vdW-DF2": [0.0, 0.0, 0.0], "r²SCAN+rVV10": [0.0, 0.0, 0.0], "optB88-vdW": [0.0, 0.0, 0.0], "RPBE": [0.0, 0.0, 0.0], "range": [0.0, 0.0, 0.0], "range_without_RPBE": [0.0, 0.0, 0.0]}}}, "in_rev-vdW-DF2": {"apart": {"Al(CH3)F2*": "Al to 4 Mo; F to 1 Mo (×2)", "Al(CH3)F*": "Al to 6 Mo; C to 1 Mo", "F*": "F to 2 Mo"}, "along_the_path": {"before": {"eV_against_the_top_on_the_structures_mesh": -0.28, "parting_Al1–F7_Å": 1.84, "bonded": "Al to 4 Mo; F to 1 Mo (×2)"}, "top": {"eV_against_the_top_on_the_structures_mesh": 0.0, "parting_Al1–F7_Å": 2.64, "bonded": "Al to 5 Mo; F to 1 Mo (×2)"}, "after": {"eV_against_the_top_on_the_structures_mesh": -0.42, "parting_Al1–F7_Å": 3.81, "bonded": "Al to 6 Mo; F to 1 Mo; F to 2 Mo"}}, "at_the_top": {"bonds_to_the_slab_Å": {"Al1–Mo(s)": [2.72, 2.99, 3.0, 3.06, 3.1], "F6–Mo(s)": [2.15], "F7–Mo(s)": [1.94]}, "own_bonds_Å": {"Al1–C2": 1.97, "C2–H3": 1.1, "C2–H4": 1.1, "C2–H5": 1.1, "Al1–F6": 1.82}, "bader_charge_e": -0.56, "bader_charges_e": {"Al1": 1.66, "C2": -0.7, "H3": 0.02, "H4": -0.0, "H5": -0.01, "F6": -0.84, "F7": -0.68}, "work_function_eV": {"clean": 4.45, "with_it": 4.82}, "d_band_centre_of_the_bonded_atoms_when_clean_eV": -0.19, "largest_move_of_a_slab_atom_Å": 0.13, "wavenumbers_cm-1": "100i 58 80 91 115 121 129 173 203 335 482 505 606 623 646 1151 1379 1385 2914 2990 3009", "structure_Å": "Al1 0.00 0.00 1.18; C2 0.30 1.18 2.73; H3 -0.38 0.89 3.54; H4 1.34 1.09 3.09; H5 0.13 2.24 2.48; F6 -0.13 -1.67 1.88; F7 -2.51 -0.26 1.98; Mo(s) -0.79 0.01 -1.42; Mo(s) 0.19 2.44 -0.72; Mo(s) 2.21 0.57 -0.75; Mo(s) -0.71 -2.70 0.08; Mo(s) -2.78 -0.73 0.12"}}, "notes": ["No barrier was sought between the gas and its adsorbed state."], "run_times": ["a search for a fragment's poses with the learned potential PET-MAD (73 atoms): 346 s on 16 vCPUs (AMD EPYC).", "a search for a step's saddles with the learned potential PET-MAD (73 atoms): 515 s on 16 vCPUs (AMD EPYC).", "rev-vdW-DF2 search for a saddle and its ends in our DFT code, with the learned potential PET-MAD choosing the steps, 2 runs (73 atoms): 404 to 2,258 s each on 16 vCPUs (AMD EPYC, Intel Xeon).", "rev-vdW-DF2 relaxation of a slab in our DFT code (66 atoms): 29 s on 16 vCPUs (AMD EPYC).", "rev-vdW-DF2 single point on a slab in our DFT code, with a search for lower electronic states, 3 runs (66 to 73 atoms): 16 to 362 s each on 16 vCPUs (AMD EPYC).", "r²SCAN+rVV10 single point on a slab in our DFT code, with a search for lower electronic states, 2 runs (66 to 73 atoms): 117 to 146 s each on 16 vCPUs (AMD EPYC).", "optB88-vdW single point on a slab in our DFT code, with a search for lower electronic states, 2 runs (66 to 73 atoms): 36 to 97 s each on 16 vCPUs (AMD EPYC).", "RPBE single point on a slab in our DFT code, with a search for lower electronic states, 2 runs (66 to 73 atoms): 34 to 55 s each on 16 vCPUs (AMD EPYC).", "searches for saddles and their ends with a learned potential, and not DFT (73 atoms): 36 s on one shared H100.", "rev-vdW-DF2 force constants of an adsorbate by finite differences in our DFT code, 2 runs (73 atoms): 510 to 752 s each on 16 vCPUs (Intel Xeon)."]}